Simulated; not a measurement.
{"film": "amorphous InGaZnO₄", "defect": "none", "method": "Plane-wave PAW DFT in VASP 6.6.1, with the potentials In_d, Ga_d_GW, Zn, O and H, at 450 eV, in a periodic amorphous cell of about 72 metal atoms, made self-consistent at the one k-point (¼, ¼, ¼). Each run begins with a rough one in PBEsol, which in a charged cell gives a BRMIX warning, as it starts from neutral atoms. Every run is a single point at a structure that r²SCAN relaxed in our DFT code, in a cell that a learned potential had quenched. r²SCAN and LAK are meta-GGAs, and HSE06 is a screened hybrid. A shift is a core electron's binding energy, as XPS sees it, less its element's mean in the perfect cell. An initial-state shift has no hole, and is that of the depth of r²SCAN's 1s level, for the metals too. A shift with the hole comes from the cost in total energy of taking an electron from one atom's O 1s, In 3d, Ga 2p or Zn 2p shell and out of the cell, while the valence electrons relax, without spin, and the atoms and the other core electrons are held. That cost less the 1s level's depth is set against its mean over eight O, or two atoms of that metal, drawn at random from the perfect cell, and the difference is added to the initial-state shift. So a cell's drawn atoms of one element have the same mean shift in every method, and the methods' agreement on the metals is partly by construction. The crystals were relaxed in r²SCAN in VASP, and then run likewise. In, Ga and Zn count as bonded to O within 2.65, 2.35 and 2.5 Å, and to H within 2.45, 2.2 and 2.25, and H to O within 1.3.", "film's_making": "The film is modelled by 8 cubic, periodic and stoichiometric cells of 168 atoms, with no surface and no hydrogen of their own. A learned potential cooled each from a melt, at 10 K/ps from 1,900 to 700 K, at no pressure. r²SCAN relaxed the cells to zero pressure, though a cube keeps a shear stress of about 1 GPa, and aged them: it put a vacancy (neutral, and +2) or a proton at each O, or a hydride beside each metal atom, relaxed, undid that and relaxed again, and kept any form that was over 0.04 eV lower with no O–O or metal–metal bond. A wider search can still find lower ones. A sputtered or ALD film isn't made so, and its structure may differ.", "known_errors": "An initial-state shift can have the wrong sign beside a defect: in our first 450 or so defects, r²SCAN's hole added 0.4 to 1.0 eV at a hydroxyl, and took 0.3 to 1.0 eV from a metal with trapped electrons, 0.2 ± 0.1 from a hydride's metal and 0.1 ± 0.2 from an O beside a vacancy. Beside a charged defect that was alone, with no free carriers, the shifts would be roughly 0.2 eV higher for each positive charge and lower for each negative one, which can be 100% of them, and that isn't added. The few drawn atoms leave the zero of the shifts with a hole unsure by about 0.04 eV, or 8% of a shift of 0.5 eV. In five defects' cells, a cutoff of 600 eV or four k-points moved r²SCAN's shifts by at most 0.01 eV, or 2% of their mean size. Between gases, such shifts were within about 5% of those of PySCF with all electrons, though each metal had only two or three gases. No larger cell was tried, and no second code has repeated a film.", "lab_check": "Against hydroxyls' measured O 1s shifts in eight crystalline hydroxides and oxyhydroxides, r²SCAN's were 14% (0.16 eV) off on average, mostly too small, which passes our bar of 25%. LAK's and HSE06's were 12% off. In amorphous InGaZnO₄, ZnGa₂O₄ and ZnAl₂O₄, seven separations of O 1s from a metal's line, less the same in that metal's own oxide, were 92% (0.23 eV) off in r²SCAN, which misses that bar, though the sources themselves scatter by 0.1 to 0.3 eV. The shifts of metal–metal bonds in GaSe and InSe had the right sign and were 33% too small, but are too few for a test. No shift at a vacancy or a hydride was checked.", "series": "XPS shifts: perfect cells of amorphous InGaZnO₄", "cell": {"name": "cell 7", "atoms": "In24 Ga24 Zn24 O96", "side_Å": 12.85, "film's_density_g/cm³": 5.84}, "atoms": [{"line": "In 3d of atom 1", "neighbours": "O at 2.11, 2.16, 2.17, 2.19 and 2.30 Å; nearest metal Zn at 3.09 Å", "initial-state_shift_in_r²SCAN_eV": 0.66, "shift_with_the_hole_eV": {"r²SCAN": 0.58, "LAK": 0.61, "HSE06": 0.61}}, {"line": "In 3d of atom 21", "neighbours": "O at 2.02, 2.05, 2.06, 2.08 and 2.63 Å; nearest metal Ga at 3.14 Å", "initial-state_shift_in_r²SCAN_eV": -0.33, "shift_with_the_hole_eV": {"r²SCAN": -0.25, "LAK": -0.28, "HSE06": -0.28}}, {"line": "Ga 2p of atom 25", "neighbours": "O at 1.86, 1.89, 1.92, 1.93 and 2.00 Å; nearest metal In at 2.94 Å", "initial-state_shift_in_r²SCAN_eV": -0.25, "shift_with_the_hole_eV": {"r²SCAN": -0.26, "LAK": -0.26, "HSE06": -0.28}}, {"line": "Ga 2p of atom 38", "neighbours": "O at 1.80, 1.84, 1.88 and 1.89 Å; nearest metal Ga at 2.71 Å", "initial-state_shift_in_r²SCAN_eV": 0.64, "shift_with_the_hole_eV": {"r²SCAN": 0.65, "LAK": 0.64, "HSE06": 0.67}}, {"line": "Zn 2p of atom 50", "neighbours": "O at 1.87, 1.91, 1.98 and 2.04 Å; nearest metal Zn at 2.83 Å", "initial-state_shift_in_r²SCAN_eV": -0.2, "shift_with_the_hole_eV": {"r²SCAN": -0.26, "LAK": -0.28, "HSE06": -0.26}}, {"line": "Zn 2p of atom 59", "neighbours": "O at 1.97, 1.98, 2.11, 2.12 and 2.20 Å; nearest metal Zn at 2.83 Å", "initial-state_shift_in_r²SCAN_eV": -0.31, "shift_with_the_hole_eV": {"r²SCAN": -0.26, "LAK": -0.24, "HSE06": -0.26}}, {"line": "O 1s of atom 84", "neighbours_(and_how_many_O_each_metal_has)": "Ga at 1.86 Å (4 O), Ga at 1.87 Å (4 O), Ga at 2.05 Å (5 O), Zn at 2.17 Å (4 O)", "initial-state_shift_in_r²SCAN_eV": 0.61, "shift_with_the_hole_eV": {"r²SCAN": 0.73, "LAK": 0.73, "HSE06": 0.76}}, {"line": "O 1s of atom 98", "neighbours_(and_how_many_O_each_metal_has)": "Zn at 1.95 Å (6 O), Ga at 1.95 Å (6 O), Zn at 2.00 Å (5 O), In at 2.17 Å (7 O)", "initial-state_shift_in_r²SCAN_eV": -0.78, "shift_with_the_hole_eV": {"r²SCAN": -0.8, "LAK": -0.85, "HSE06": -0.84}}, {"line": "O 1s of atom 112", "neighbours_(and_how_many_O_each_metal_has)": "Ga at 1.88 Å (5 O), Zn at 2.08 Å (4 O), In at 2.12 Å (5 O), Zn at 2.44 Å (5 O)", "initial-state_shift_in_r²SCAN_eV": -0.17, "shift_with_the_hole_eV": {"r²SCAN": -0.37, "LAK": -0.39, "HSE06": -0.37}}, {"line": "O 1s of atom 125", "neighbours_(and_how_many_O_each_metal_has)": "Ga at 1.88 Å (5 O), Zn at 1.93 Å (5 O), In at 2.13 Å (6 O)", "initial-state_shift_in_r²SCAN_eV": -0.89, "shift_with_the_hole_eV": {"r²SCAN": -0.95, "LAK": -0.94, "HSE06": -0.98}}, {"line": "O 1s of atom 136", "neighbours_(and_how_many_O_each_metal_has)": "Ga at 1.83 Å (4 O), Ga at 1.87 Å (4 O), In at 2.17 Å (6 O)", "initial-state_shift_in_r²SCAN_eV": -0.11, "shift_with_the_hole_eV": {"r²SCAN": 0.04, "LAK": 0.04, "HSE06": 0.05}}, {"line": "O 1s of atom 140", "neighbours_(and_how_many_O_each_metal_has)": "Ga at 1.82 Å (4 O), In at 2.10 Å (4 O), In at 2.11 Å (6 O)", "initial-state_shift_in_r²SCAN_eV": -0.34, "shift_with_the_hole_eV": {"r²SCAN": -0.29, "LAK": -0.27, "HSE06": -0.28}}, {"line": "O 1s of atom 141", "neighbours_(and_how_many_O_each_metal_has)": "Ga at 1.84 Å (5 O), Ga at 1.85 Å (4 O), Zn at 1.91 Å (4 O)", "initial-state_shift_in_r²SCAN_eV": 0.47, "shift_with_the_hole_eV": {"r²SCAN": 0.66, "LAK": 0.7, "HSE06": 0.67}}, {"line": "O 1s of atom 164", "neighbours_(and_how_many_O_each_metal_has)": "Zn at 1.94 Å (4 O), In at 2.14 Å (5 O), In at 2.14 Å (5 O), In at 2.34 Å (7 O)", "initial-state_shift_in_r²SCAN_eV": -0.04, "shift_with_the_hole_eV": {"r²SCAN": -0.26, "LAK": -0.26, "HSE06": -0.25}}], "initial-state_shifts_of_all_its_atoms_in_r²SCAN_eV": {"In": {"atoms": 24, "standard_deviation": 0.3, "least": -0.5, "most": 0.66, "mean_by_neighbours,_where_three_or_more_have_them": {"the 12 with 5 O": 0.1, "the 10 with 6 O": -0.1}}, "Ga": {"atoms": 24, "standard_deviation": 0.3, "least": -0.47, "most": 0.64, "mean_by_neighbours,_where_three_or_more_have_them": {"the 15 with 4 O": -0.02, "the 8 with 5 O": 0.04}}, "Zn": {"atoms": 24, "standard_deviation": 0.31, "least": -0.57, "most": 0.58, "mean_by_neighbours,_where_three_or_more_have_them": {"the 17 with 4 O": 0.08, "the 5 with 5 O": -0.15}}, "O": {"atoms": 96, "standard_deviation": 0.39, "least": -1.02, "most": 0.81, "mean_by_neighbours,_where_three_or_more_have_them": {"the 5 with Ga2Zn": 0.09, "the 7 with In2Ga": -0.07, "the 3 with In2Ga2": 0.05, "the 17 with In2GaZn": 0.24, "the 3 with In2Zn": -0.49, "the 3 with In2Zn2": 0.02, "the 3 with In3Zn": 0.1, "the 8 with InGa2": -0.04, "the 4 with InGa2Zn": 0.23, "the 10 with InGaZn": -0.33, "the 17 with InGaZn2": 0.01, "the 3 with InZn2": -0.59}}}, "mean_binding_energy_of_O_1s_less_a_metal_line's,_less_the_same_in_its_crystalline_oxide_eV": {"In 3d, against In₂O₃": {"r²SCAN": 0.18, "LAK": 0.19, "HSE06": 0.11}, "Ga 2p, against β-Ga₂O₃": {"r²SCAN": -0.17, "LAK": -0.14, "HSE06": -0.19}, "Zn 2p, against ZnO": {"r²SCAN": -0.26, "LAK": -0.25, "HSE06": -0.21}}, "mean_seconds_for_one_hole_on_16_vCPUs,_with_the_last_two_starting_from_r²SCAN's_orbitals": {"the start in PBEsol": 291, "r²SCAN": 498, "LAK": 500, "HSE06": 2650}, "run_times": ["r²SCAN ground state, with core levels and field gradients, in VASP (168 atoms): 541 s on 16 vCPUs (AMD EPYC).", "single points with a core hole in r²SCAN, then LAK, then HSE06, in VASP, 14 runs (168 atoms): 2,830 to 5,117 s each on 16 vCPUs (AMD EPYC, Intel Xeon).", "LAK ground state, with core levels and field gradients, in VASP (168 atoms): 879 s on 16 vCPUs (AMD EPYC).", "HSE06 ground state, with core levels and field gradients, in VASP (168 atoms): 3,579 s on 16 vCPUs (AMD EPYC)."]}